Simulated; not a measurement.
{"formula": "LaYCo2Ga2", "space_group": "P-3m1", "property": "Bader charges", "method": {"name": "r²SCAN, with Bader's analysis of the density", "program": "our DFT code", "known_error": "In our tests on over 100 crystals, our DFT code's and VASP's mean charges of an element differed by 0.01 e in the median, and by about 0.3 e at most, in perchlorates, where our DFT code's match a calculation with all the electrons."}, "notes": ["A Bader charge is not an oxidation state: in a salt it's usually smaller, and in an alloy it also counts how the atoms share the space.", "Our own script averages the atoms' charges, and gives any maximum of the density on a bond between two like atoms of a non-metal or metalloid to those atoms.", "Electrons between the atoms, as in an electride, count as an atom's unless the density has a maximum there.", "The remaining notes are on the crystal's structure and ground state.", "r²SCAN puts the magnetic metals Cr, Fe and Co too low in energy beside many of their compounds, so one that has been made can seem unstable, most of all where that element is among its competing phases."], "caution": "The crystal's structure or ground state is in some doubt; see the notes after the results.", "structure": {"cell": {"a": 4.297, "c": 7.625}, "sites": [["La", "1a", 0, 0, 0], ["Y", "1b", 0, 0, 0.5], ["Co", "2d", "1/3", "2/3", 0.2725], ["Ga", "2d", "1/3", "2/3", 0.7257]], "relaxed_in": "r²SCAN", "starting_structure": "a calculated one from the Alexandria database"}, "values": {"mean_charges_e": {"La": 1.39, "Y": 1.62, "Co": -0.73, "Ga": -0.77}, "mean_basin_volumes_Å3": {"La": 23.2, "Y": 15.4, "Co": 19.8, "Ga": 21.8}}, "ground_state": {"method": "r²SCAN", "program": "our DFT code", "energy_above_hull_meV_per_atom": 165, "magnetic_order": "antiferromagnetic"}, "notes_on_the_results": {"notes": ["The remaining notes are on the crystal's structure and ground state.", "Only some starts reach its moments, and DFT often gives such a metal moments that the real one lacks, so this one's may not be real.", "In its magnetic order, a distortion strains the crystal by up to 2.0% and shifts atoms by up to 0.04 Å, which is averaged out in the structure that is given."]}, "run_times": {"this_property": ["Our DFT code, r²SCAN single point with Bader charges (12 atoms, 384 k-points, spin-polarised): 64 s on 16 vCPUs (AMD EPYC)."]}}